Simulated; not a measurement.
{"formula": "BiCrTeO6", "space_group": "P-31c", "property": "magnetic ordering temperature, exchange couplings and magnons", "method": {"name": "r²SCAN+U (U = 1 eV on Cr) fit to collinear orders' energies, with a classical Monte Carlo", "program": "The DFT code and UppASD 6.0.2", "known_error": "On oxides and fluorides with a U it was mostly too low, and came within a quarter of the measured ordering temperature for 7 of 9 in our first test but only 1 of 11 in a second, where it gave 0.1 to 2 times the measured one, and it was far too high for a ferromagnetic iodide."}, "notes": ["These values belong to the calculated collinear order, which may well not be the real one, and another order would have others.", "The couplings are from the energies of collinear orders, with the relaxed crystal held. 10 runs were made, in cells of up to 36 atoms. The k-meshes have 24 to 48 points.", "The model leaves out anisotropy, which can hold a collinear order against a small gain.", "The Curie–Weiss temperature is much rougher than an ordering temperature, and can have the wrong sign where couplings compete.", "A coupling's neighbours are the number of such pairs that an atom of its first site has, on average.", "With the same couplings, quantum spins S would have mean-field and Curie–Weiss temperatures (S + 1)/S times as large as these classical ones.", "With a U the couplings and magnons may still be too strong. Classical spins order too low, which can hide that in the temperature.", "The values leave out spin–orbit coupling.", "The remaining notes are on the crystal's structure and ground state.", "In our tests on oxides, the gap in r²SCAN with a U missed measured ones by 0.5 eV on average, and was about as often too wide as too narrow.", "With spin–orbit coupling a gap in r²SCAN+U is usually too narrow, so it needn't be nearer the real one than the gap without.", "r²SCAN+U can choose the wrong magnetic order, or give one to a crystal that really has none."], "caution": "Some of these results are doubtful; see the notes after them.", "structure": {"cell": {"a": 5.179, "c": 9.972}, "sites": [["Bi", "2b", 0, 0, 0], ["Cr", "2c", "1/3", "2/3", 0.25], ["Te", "2d", "2/3", "1/3", 0.25], ["O", "12i", 0.008, 0.3732, 0.6426]], "relaxed_in": "r²SCAN+U (U = 1 eV on Cr)", "starting_structure": "a calculated one from the Materials Project"}, "values": {"neel_temperature_K": null, "mean_field_temperature_K": null, "curie_weiss_temperature_K": -33, "model_keeps_the_order": false, "magnon_bandwidth_meV": null, "mean_spins_with_what_they_induce_μB": {"Cr": 3.0}, "chief_couplings": [{"pair": "Cr–Cr", "distance_Å": 5.18, "neighbours": 6, "spins": "67% opposed", "J_meV": -1.37}, {"pair": "Cr–Cr", "distance_Å": 5.81, "neighbours": 6, "spins": "33% opposed", "J_meV": -0.04}, {"pair": "Cr–Cr", "distance_Å": 7.79, "neighbours": 6, "spins": "opposed", "J_meV": -0.02}]}, "ground_state": {"method": "r²SCAN+U", "program": "dft", "energy_above_hull_meV_per_atom": 0, "magnetic_order": "antiferromagnetic"}, "notes_on_the_results": {"notes": ["They are fitted to E = −Σ J e·e over pairs of unit vectors, so a positive J favours parallel spins. There are 3 couplings, out to 7.8 Å, which take in those of longer bonds. The fit misses the energies by 0.00 meV per spin, where those energies span 5.7 meV per spin.", "All of one atom's couplings add up to: Cr +2.74 meV. In such a sum each counts as positive where it favours this order. In the model, parallel spins lie 5.7 meV per spin above this order, with the structure held.", "Cooled in UppASD, the model ends in a spiral or canted state, 0.68 meV per spin below this order. That gain is 33.2% of the cooled state's energy. In that state the Cr–Cr pairs at 5.18 Å that are parallel in this order have a mean cosine of −0.50, and the Cr–Cr pairs at 5.18 Å that are opposed in this order have a mean cosine of −0.50.", "In a classical Monte Carlo (UppASD) the cooled state orders at 6.8 K, against 16 K in mean field. Since that state isn't the collinear order that was calculated, neither of its temperatures is given as a value. In two directions or three the order has next to no stiffness against a slow twist, since its couplings are weak there, or cancel. The Monte Carlo's figure then rests on what little holds the order together, and on the shape of the sample that was simulated, so it isn't given as a value. Whether and where the real crystal orders would also depend on quantum fluctuations and on the anisotropy, which is left out.", "The remaining notes are on the crystal's structure and ground state.", "The ground state's band edges weren't searched for again with spin–orbit coupling, so its gap with that may be too wide."]}, "run_times": {"this_property": ["r²SCAN+U single point, 8 runs (36 atoms, spin-polarised): from 12 s to 23 s (both of those: 24 k-points) on 16 vCPUs (AMD EPYC), summing to 2.0 min.", "r²SCAN+U single point, 2 runs (18 atoms, 48 k-points, spin-polarised): 15 to 19 s each on 4 vCPUs (AMD EPYC).", "UppASD, classical Heisenberg Monte Carlo temperature scan with the model's ground state (4 spins and 36 couplings per cell, supercells of some thousands of spins): 58 s on 16 vCPUs (Intel Xeon).", "Together these used 50 vCPU-minutes."]}}